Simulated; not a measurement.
{"formula": "RuRhSb6", "space_group": "C2/m", "property": "Mössbauer parameters", "of": {"nucleus": "121Sb"}, "method": {"name": "r²SCAN+rVV10", "program": "dft", "known_error": "In our tests its isomer shifts missed 16 measured ones by 0.5 mm/s on average, and its quadrupole couplings missed 83 measured ones of various elements, three of them Sb's, by 10% in the median."}, "notes": ["The parameters are for atoms at rest. Velocities are for the γ ray of 37.13 keV. The coupling is eQVzz, for the ground level's tabulated quadrupole moment Q of −543 mb (Stone, IAEA, INDC(NDS)-0833, 2021). A site's number counts its element's sites in the structure's order.", "The isomer shift is against InSb, from the density at the nucleus by a straight line that is fitted to the measured shifts of 16 sites. In our tests that line put InSb itself at +0.47 mm/s, and not at zero. How well it ranks similar crystals hasn't been tested.", "Spin–orbit coupling is left out, which can move the gradients at and beside Sb. In our tests it moved some heavy elements' by next to nothing, and Bi's in Bi₂Se₃ by over half."], "structure": {"cell": {"a": 13.1, "b": 9.279, "c": 9.276, "beta": 134.88}, "sites": [["Ru", "4e", 0.25, 0.25, 0], ["Rh", "4f", 0.25, 0.25, 0.5], ["Sb", "4i", 0.157, 0, 0.5017], ["Sb", "4i", 0.161, 0, 0.8169], ["Sb", "8j", 0.0016, 0.3446, 0.6607], ["Sb", "8j", 0.1552, 0.1591, 0.1541]], "relaxed_in": "r²SCAN+rVV10", "starting_structure": "a calculated one from the Alexandria database"}, "values": {"sites": {"Sb1": {"isomer_shift_mm_per_s": -0.63, "quadrupole_coupling_mm_per_s": 4.87, "Vzz_1e21_V_per_m2": -11.1, "asymmetry": 0.69, "Vzz_axis": "along b"}, "Sb2": {"isomer_shift_mm_per_s": -0.39, "quadrupole_coupling_mm_per_s": 9.55, "Vzz_1e21_V_per_m2": -21.8, "asymmetry": 0.46, "Vzz_axis": "along b"}, "Sb3": {"isomer_shift_mm_per_s": -0.5, "quadrupole_coupling_mm_per_s": 7.77, "Vzz_1e21_V_per_m2": -17.7, "asymmetry": 0.44, "Vzz_axis": "at 14° to its shortest bond (to Ru)"}, "Sb4": {"isomer_shift_mm_per_s": -0.5, "quadrupole_coupling_mm_per_s": 7.5, "Vzz_1e21_V_per_m2": -17.1, "asymmetry": 0.48, "Vzz_axis": "at 17° to its shortest bond (to Ru)"}}, "mean_isomer_shift_mm_per_s": -0.51}, "ground_state": {"method": "r²SCAN+rVV10", "program": "dft", "energy_above_hull_meV_per_atom": 34, "magnetic_order": "none"}, "notes_on_the_results": {"notes": ["By Löwdin's projections, Sb2's valence shell holds 1.66 s and 3.20 p electrons, of which the p orbital along the axis of Vzz holds 1.17 electrons, and the two across it 1.01 each on average; Sb3's valence shell holds 1.67 s and 3.22 p electrons, of which the p orbital along the axis of Vzz holds 1.16 electrons, and the two across it 1.03 each on average; Sb4's valence shell holds 1.67 s and 3.22 p electrons, of which the p orbital along the axis of Vzz holds 1.16 electrons, and the two across it 1.03 each on average. These counts move charge from anions to cations, so they compare only between sites with like neighbours, and to about 0.03 electron. In our tests an imbalance of under 0.2 electron followed the gradient poorly. In a few test crystals an s electron was worth about −19 mm/s of shift, and a p electron +1."]}, "run_times": {"this_property": ["r²SCAN+rVV10 single point with electric field gradients, 2 runs (16 atoms): 20 s (6×6×6 k-mesh) and 30 s (500 k-points) on 16 vCPUs (AMD EPYC).", "r²SCAN+rVV10 single point (16 atoms, 6×6×6 k-mesh): 31 s on 16 vCPUs (AMD EPYC).", "Together these used 22 vCPU-minutes."]}}